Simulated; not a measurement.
{"formula": "NaInPu2Cl8", "space_group": "P2/m", "property": "magnetic ground state among collinear orders", "method": {"name": "r²SCAN+rVV10", "program": "dft", "known_error": "On compounds of Ce, Yb and the actinides in our tests, it told rightly whether a magnet has a net moment or is an antiferromagnet in 29 of 41, and gave moments to 30 of 43 that have no magnetic order."}, "notes": ["The moments are spins alone, and a site's is that within a sphere whose radius is about 0.4 of its atom's shortest bond.", "The values with spin–orbit coupling rest on a further run, with no atom moved and the spins started along c. All the others leave it out. A small change in an actinide's spin doesn't show that the coupling matters little.", "A partly filled 5f shell has several states in r²SCAN, and a calculation can end in one that is up to 0.1 eV per atom above the lowest, with another gap and another ranking of the magnetic orders.", "The moments on plutonium are the spins alone, without the orbital moment, which opposes the spin and is usually as large or larger. The real moments on plutonium, and their order, may be quite different, or they may vanish. With five 5f electrons plutonium's real moment is about 1 μB at most, and with six it is zero, so a larger spin here doesn't mean a larger real moment.", "r²SCAN puts the filled 5f levels of plutonium too high and the empty ones too low, so the real gap may be much wider than r²SCAN's, as it was by 1.5 to 2 eV in our tests of three dioxides.", "With spin–orbit coupling a gap in r²SCAN+rVV10 is usually too narrow, so it needn't be nearer the real one than the gap without."], "caution": "Some of these results are doubtful; see the notes after them.", "structure": {"cell": {"a": 6.649, "b": 8.628, "c": 6.302, "beta": 93.96}, "sites": [["Na", "1a", 0, 0, 0], ["In", "1b", 0, 0.5, 0], ["Pu", "2l", 0.5, 0.2446, 0.5], ["Cl", "2m", 0.2714, 0, 0.6377], ["Cl", "2n", 0.274, 0.5, 0.6114], ["Cl", "4o", 0.2658, 0.2276, 0.1405]], "relaxed_in": "r²SCAN+rVV10", "starting_structure": "a calculated one from the Alexandria database"}, "values": {"magnetic_order": "antiferromagnetic", "kind_of_order_is_decided_in_this_method": true, "net_moment_μB_per_formula_unit": 0.0, "site_moments_μB": {"Pu": [4.69, -4.69]}, "with_spin_orbit": {"sizes_of_spin_moments_μB": {"Pu": 4.52}}, "without_it_on_the_same_k_points": {"sizes_of_spin_moments_μB": {"Pu": 4.69}}, "list_of_orders": [{"order": "the ground state's order (spins opposed in all of the Pu–Pu pairs at 4.22 Å, all at 4.41 Å, none at 6.30 Å and none at 6.65 Å)", "energy_meV_per_magnetic_atom": -1.0}, {"order": "spins opposed in all of the Pu–Pu pairs at 4.22 Å, all at 4.41 Å, all at 6.30 Å and none at 6.65 Å", "energy_meV_per_magnetic_atom": -1.0}, {"order": "spins opposed in all of the Pu–Pu pairs at 4.22 Å, all at 4.41 Å, all at 6.30 Å and all at 6.65 Å", "energy_meV_per_magnetic_atom": -1.0}, {"order": "spins opposed in all of the Pu–Pu pairs at 4.22 Å, all at 4.41 Å, none at 6.30 Å and all at 6.65 Å", "energy_meV_per_magnetic_atom": -1.0}, {"order": "parallel spins", "energy_meV_per_magnetic_atom": 0}]}, "ground_state": {"method": "r²SCAN+rVV10", "program": "dft", "energy_above_hull_meV_per_atom": 90}, "notes_on_the_results": {"notes": ["By their coarse meshes of k-points, the list's energies can be several meV off.", "Spins are opposed in all of the Pu–Pu pairs at 4.22 Å and in all at 4.41 Å. The spins form alternating (010) layers, 4.2 to 4.4 Å apart.", "This is the lowest state found from 21 collinear starts. The list's distances and energies, per Pu, are from rougher runs with fewer k-points, on the structure relaxed from parallel spins. With the full k-points, and relaxed only where that promised a gain, this state lies 1.0 meV per Pu below parallel spins. Relaxing this order promised next to no gain, so its structure is the one to which the parallel start relaxed. The list leaves out further states, from −0.6 up."]}}